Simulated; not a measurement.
{"formula": "V2Ni3Pd2", "space_group": "C2/m", "property": "magnetic moments under pressure", "method": {"name": "r²SCAN, from cells of slightly less and more volume with the shape and atoms relaxed, at 0 K", "program": "dft", "known_error": "In our tests of r²SCAN on three strongly magnetic metals, the net moment's fall with pressure was within 12% of the measured one in two of them, but three times too small in YFe₂, and in 29 crystals whose d ln m/d ln V was 1 or more, another meta-GGA found no magnetic order in half, and typically differed by a factor of two in the rest."}, "notes": ["The remaining notes are on the crystal's structure and ground state.", "r²SCAN can give a metal moments that are too large, or that the real one lacks, and can choose the wrong order."], "values": {"log_moment_slope_with_log_volume": 4.69, "hydrostatic_bulk_modulus_GPa": 210}, "structure": {"cell": {"a": 8.317, "b": 3.61, "c": 5.826, "beta": 97.07}, "sites": [["V", "4i", 0.4283, 0, 0.293], ["Ni", "2a", 0, 0, 0], ["Ni", "4i", 0.1338, 0, 0.429], ["Pd", "4i", 0.289, 0, 0.847]], "relaxed_in": "r²SCAN", "starting_structure": "a calculated one from the Alexandria database"}, "ground_state": {"method": "r²SCAN", "program": "dft", "energy_above_hull_meV_per_atom": 71, "magnetic_order": "antiferromagnetic"}, "notes_on_the_results": {"notes": ["With 2% less and more volume (steps of 0.02 in ln V), and the shape and atoms relaxed, in the same magnetic order, the pressure changes by +4.43 and −3.98 GPa, which is a bulk modulus of 210 GPa. Each 1% of volume changes a by 0.34%, b by 0.29% and c by 0.36%, and the angles too.", "The integral of the spin density's size, which is 0.32 μB per atom, changes by −8.60% when squeezed and by +10.14% when stretched, so d ln m/d ln V is 4.69."]}, "run_times": {"this_property": ["r²SCAN relaxation in a fixed cell, 11 runs (14 atoms, 539 k-points, spin-polarised): from 90 s (1 step) to 6.8 min (3 steps) on 16 vCPUs, summing to 39 min."]}}